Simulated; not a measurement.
{"formula": "LaCuAl", "space_group": "Pnma", "property": "Bader charges", "method": {"name": "r²SCAN, with Bader's analysis of the density", "program": "our DFT code", "known_error": "In our tests on over 100 crystals, our DFT code's and VASP's mean charges of an element differed by 0.01 e in the median, and by about 0.3 e at most, in perchlorates, where our DFT code's match a calculation with all the electrons."}, "notes": ["A Bader charge is not an oxidation state: in a salt it's usually smaller, and in an alloy it also counts how the atoms share the space.", "Our own script averages the atoms' charges, and gives any maximum of the density on a bond between two like atoms of a non-metal or metalloid to those atoms.", "Electrons between the atoms, as in an electride, count as an atom's unless the density has a maximum there."], "structure": {"cell": {"a": 7.809, "b": 4.684, "c": 6.882}, "sites": [["La", "4c", 0.0293, 0.25, 0.172], ["Cu", "4c", 0.3401, 0.25, 0.9153], ["Al", "4c", 0.1729, 0.25, 0.604]], "relaxed_in": "r²SCAN", "starting_structure": "a calculated one from the Alexandria database"}, "values": {"mean_charges_e": {"La": 1.18, "Cu": -1.43, "Al": 0.25}, "mean_basin_volumes_Å3": {"La": 23.2, "Cu": 22.4, "Al": 17.4}}, "ground_state": {"method": "r²SCAN", "program": "our DFT code", "energy_above_hull_meV_per_atom": 1, "magnetic_order": "none"}, "run_times": {"this_property": ["Our DFT code, r²SCAN single point with Bader charges (12 atoms, 360 k-points): 16 s on 16 vCPUs (Intel Xeon)."]}}